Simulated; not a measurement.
{"material": "amorphous Zr₀.₈Ga₀.₂O₁.₉ on 4H-SiC", "family": "amorphous insulators on GaN and silicon carbide", "design": {"channel": "4H-SiC", "host": "Zr", "guest": "Ga", "share": 0.2, "nitrogen": 0}, "what": "one periodic stack of amorphous Zr₀.₈Ga₀.₂O₁.₉ and 4H-SiC(0001), with two interfaces", "formula": "Ga6Zr24C120H24O69Si120", "method": "Quenched from the melt with the learned potential PET-MAD, and partly relaxed in r²SCAN with the channel's inner planes held. The barriers use this stack's line-up, HSE06 edges for the channel, and dielectric-dependent PBE0 edges for the vibrating glass. The channel is two mirrored halves, whose backs are capped with hydrogen and face each other across a gap.", "check_against_measurements": {"summary": "Barriers for holes were compared with 18 photoemission values from three groups, mostly of simple oxides on GaN. A change of insulator within one group's values was 0.63 eV off, against 1.03 eV for predicting no change, but among the metal oxides alone it was hardly better than predicting no change. Barriers for electrons failed the same check (1.6 eV off, no better than no change), and oxynitrides, the interface's own dipole and the other properties are unchecked.", "properties": {"barrier for holes": {"bar": "missed, with an error in a change of 0.63 eV, where 0.5 was allowed and predicting no change gives 1.03", "least_change_taken_as_resolved": "0.65 eV"}}, "failed": {"barrier for electrons": "an error in a change of 1.63 eV, against a bar of 0.50 and 1.60 for predicting no change"}}, "known_limit": "Against 12 measured cases on GaN and SiC, ten of this method's conduction edges were within about 0.8 eV, as often high as low. MgO's was about 3 eV too low, and that of an oxide of Al and Ti 1.5 eV too high. So a change in the barrier for electrons between insulators was no better than predicting none.", "caveats": ["By our own rule, a cell is partly crystallised if its cations' strongest Bragg peak is over half a perfect crystal's. Glassy ones have 0.15 to 0.4 of it, and some lie between.", "The hybrid's gaps of these glasses can miss those of real films by about 2 eV either way. Silica's is 9.9 eV against a measured 8.9 (Afanas'ev and Stesmans, 2000), and MgO's barriers on GaN are 2.3 eV for holes and 0.1 for electrons, against a measured 1.2 and 2.8 (Supardan and colleagues, 2019)."], "quench_ps": 13.8, "partly_crystallised": false, "strongest_bragg_peak_of_the_cations": 0.305, "barriers_ev": {"electrons": 0.289, "holes": 2.106}, "r2scan_gap_at_one_k_point_ev": 2.757, "largest_force_left_ev_angstrom": 0.186, "structure_from_learned_potential": {"lattice_angstrom": [[9.228, 5.328, 0.0], [-9.228, 5.328, 0.0], [0.0, 0.0, 43.403]], "sites_fractional": [["Si", 0.0059, 0.5077, 0.6323], ["Si", 0.1659, 0.8407, 0.6327], ["Si", 0.0009, 0.0062, 0.6283], ["Si", 0.1722, 0.3414, 0.6325], ["Si", 0.3388, 0.6758, 0.6309], ["Si", 0.332, 0.1719, 0.6335], ["Si", 0.505, 0.506, 0.6317], ["Si", 0.6673, 0.8377, 0.6306], ["Si", 0.5014, 0.0062, 0.6326], ["Si", 0.6698, 0.3396, 0.6313], ["Si", 0.8361, 0.6715, 0.6318], ["Si", 0.8321, 0.1712, 0.6307], ["C", 0.1689, 0.6743, 0.6173], ["C", 0.3334, 0.0055, 0.6185], ["C", 0.1694, 0.174, 0.6169], ["C", 0.3373, 0.5055, 0.6171], ["C", 0.5029, 0.8409, 0.6167], ["C", 0.5002, 0.3363, 0.6178], ["C", 0.6697, 0.6708, 0.6171], ["C", 0.8335, 0.0058, 0.6159], ["C", 0.6677, 0.1718, 0.6166], ["C", 0.8378, 0.5056, 0.6174], ["C", 0.0001, 0.8376, 0.6165], ["C", 0.0027, 0.3382, 0.6184], ["Si", 0.1668, 0.6683, 0.5737], ["Si", 0.3333, 0.0009, 0.5742], ["Si", 0.1678, 0.1686, 0.5734], ["Si", 0.334, 0.5006, 0.5736], ["Si", 0.5003, 0.8348, 0.5735], ["Si", 0.4995, 0.3332, 0.5739], ["Si", 0.667, 0.667, 0.5735], ["Si", 0.8329, 0.001, 0.5728], ["Si", 0.6666, 0.1672, 0.5734], ["Si", 0.8343, 0.501, 0.5737], ["Si", 0.9999, 0.8333, 0.5732], ["Si", 0.0006, 0.3343, 0.5739], ["C", 0.1667, 0.5, 0.559], ["C", 0.3333, 0.8333, 0.559], ["C", 0.1667, 1.0, 0.559], ["C", 0.3333, 0.3333, 0.559], ["C", 0.5, 0.6667, 0.559], ["C", 0.5, 0.1667, 0.559], ["C", 0.6667, 0.5, 0.559], ["C", 0.8333, 0.8333, 0.559], ["C", 0.6667, 1.0, 0.559], ["C", 0.8333, 0.3333, 0.559], ["C", 0.0, 0.6667, 0.559], ["C", 0.0, 0.1667, 0.559], ["Si", 0.1667, 0.5, 0.5154], ["Si", 0.3333, 0.8333, 0.5154], ["Si", 0.1667, 1.0, 0.5154], ["Si", 0.3333, 0.3333, 0.5154], ["Si", 0.5, 0.6667, 0.5154], ["Si", 0.5, 0.1667, 0.5154], ["Si", 0.6667, 0.5, 0.5154], ["Si", 0.8333, 0.8333, 0.5154], ["Si", 0.6667, 1.0, 0.5154], ["Si", 0.8333, 0.3333, 0.5154], ["Si", 0.0, 0.6667, 0.5154], ["Si", 0.0, 0.1667, 0.5154], ["C", 0.1667, 0.6667, 0.5008], ["C", 0.3333, 0.0, 0.5008], ["C", 0.1667, 0.1667, 0.5008], ["C", 0.3333, 0.5, 0.5008], ["C", 0.5, 0.8333, 0.5008], ["C", 0.5, 0.3333, 0.5008], ["C", 0.6667, 0.6667, 0.5008], ["C", 0.8333, 0.0, 0.5008], ["C", 0.6667, 0.1667, 0.5008], ["C", 0.8333, 0.5, 0.5008], ["C", 0.0, 0.8333, 0.5008], ["C", 0.0, 0.3333, 0.5008], ["Si", 0.1667, 0.6667, 0.4573], ["Si", 0.3333, 0.0, 0.4573], ["Si", 0.1667, 0.1667, 0.4573], ["Si", 0.3333, 0.5, 0.4573], ["Si", 0.5, 0.8333, 0.4573], ["Si", 0.5, 0.3333, 0.4573], ["Si", 0.6667, 0.6667, 0.4573], ["Si", 0.8333, 0.0, 0.4573], ["Si", 0.6667, 0.1667, 0.4573], ["Si", 0.8333, 0.5, 0.4573], ["Si", 0.0, 0.8333, 0.4573], ["Si", 0.0, 0.3333, 0.4573], ["C", 1.0, 0.5, 0.443], ["C", 0.1667, 0.8333, 0.443], ["C", 0.0, 0.0, 0.443], ["C", 0.1667, 0.3333, 0.443], ["C", 0.3333, 0.6667, 0.443], ["C", 0.3333, 0.1667, 0.443], ["C", 0.5, 0.5, 0.443], ["C", 0.6667, 0.8333, 0.443], ["C", 0.5, 1.0, 0.443], ["C", 0.6667, 0.3333, 0.443], ["C", 0.8333, 0.6667, 0.443], ["C", 0.8333, 0.1667, 0.443], ["Si", 1.0, 0.5, 0.3993], ["Si", 0.1667, 0.8333, 0.3993], ["Si", 0.0, 0.0, 0.3993], ["Si", 0.1667, 0.3333, 0.3993], ["Si", 0.3333, 0.6667, 0.3993], ["Si", 0.3333, 0.1667, 0.3993], ["Si", 0.5, 0.5, 0.3993], ["Si", 0.6667, 0.8333, 0.3993], ["Si", 0.5, 1.0, 0.3993], ["Si", 0.6667, 0.3333, 0.3993], ["Si", 0.8333, 0.6667, 0.3993], ["Si", 0.8333, 0.1667, 0.3993], ["C", 0.1667, 0.6667, 0.3848], ["C", 0.3333, 0.0, 0.3848], ["C", 0.1667, 0.1667, 0.3848], ["C", 0.3333, 0.5, 0.3848], ["C", 0.5, 0.8333, 0.3848], ["C", 0.5, 0.3333, 0.3848], ["C", 0.6667, 0.6667, 0.3848], ["C", 0.8333, 0.0, 0.3848], ["C", 0.6667, 0.1667, 0.3848], ["C", 0.8333, 0.5, 0.3848], ["C", 0.0, 0.8333, 0.3848], ["C", 0.0, 0.3333, 0.3848], ["H", 0.1667, 0.6667, 0.3602], ["H", 0.3333, 0.0, 0.3602], ["H", 0.1667, 0.1667, 0.3602], ["H", 0.3333, 0.5, 0.3602], ["H", 0.5, 0.8333, 0.3602], ["H", 0.5, 0.3333, 0.3602], ["H", 0.6667, 0.6667, 0.3602], ["H", 0.8333, 0.0, 0.3602], ["H", 0.6667, 0.1667, 0.3602], ["H", 0.8333, 0.5, 0.3602], ["H", 0.0, 0.8333, 0.3602], ["H", 0.0, 0.3333, 0.3602], ["Si", 0.9961, 0.4984, 0.002], ["Si", 0.1669, 0.8354, 0.0006], ["Si", 0.001, 0.0046, 0.9988], ["Si", 0.1689, 0.336, 0.9997], ["Si", 0.3286, 0.6658, 0.0005], ["Si", 0.3343, 0.1684, 1.0], ["Si", 0.5015, 0.5031, 0.9993], ["Si", 0.6666, 0.8324, 0.0009], ["Si", 0.4984, 0.9992, 0.9976], ["Si", 0.666, 0.3379, 0.9984], ["Si", 0.8364, 0.6703, 0.0021], ["Si", 0.8311, 0.164, 0.998], ["C", 0.1645, 0.6676, 0.0152], ["C", 0.3349, 0.0008, 0.0141], ["C", 0.1678, 0.1694, 0.0142], ["C", 0.334, 0.5018, 0.0141], ["C", 0.4978, 0.8334, 0.0137], ["C", 0.5001, 0.336, 0.0139], ["C", 0.667, 0.6669, 0.0149], ["C", 0.8329, 0.0006, 0.0143], ["C", 0.6654, 0.1676, 0.0119], ["C", 0.8312, 0.5003, 0.0155], ["C", 0.0024, 0.8386, 0.0143], ["C", 0.9987, 0.3308, 0.0138], ["Si", 0.1665, 0.6671, 0.0584], ["Si", 0.3341, 0.0002, 0.0577], ["Si", 0.1667, 0.1672, 0.0577], ["Si", 0.3335, 0.5001, 0.0579], ["Si", 0.4995, 0.8338, 0.0576], ["Si", 0.5002, 0.334, 0.0576], ["Si", 0.6664, 0.6664, 0.0582], ["Si", 0.8336, 0.0005, 0.0577], ["Si", 0.6663, 0.1667, 0.0569], ["Si", 0.8324, 0.4996, 0.0584], ["Si", 0.0007, 0.8348, 0.058], ["Si", 0.9995, 0.332, 0.0577], ["C", 0.1667, 0.5, 0.0724], ["C", 0.3333, 0.8333, 0.0724], ["C", 0.1667, 1.0, 0.0724], ["C", 0.3333, 0.3333, 0.0724], ["C", 0.5, 0.6667, 0.0724], ["C", 0.5, 0.1667, 0.0724], ["C", 0.6667, 0.5, 0.0724], ["C", 0.8333, 0.8333, 0.0724], ["C", 0.6667, 1.0, 0.0724], ["C", 0.8333, 0.3333, 0.0724], ["C", 0.0, 0.6667, 0.0724], ["C", 0.0, 0.1667, 0.0724], ["Si", 0.1667, 0.5, 0.116], ["Si", 0.3333, 0.8333, 0.116], ["Si", 0.1667, 1.0, 0.116], ["Si", 0.3333, 0.3333, 0.116], ["Si", 0.5, 0.6667, 0.116], ["Si", 0.5, 0.1667, 0.116], ["Si", 0.6667, 0.5, 0.116], ["Si", 0.8333, 0.8333, 0.116], ["Si", 0.6667, 1.0, 0.116], ["Si", 0.8333, 0.3333, 0.116], ["Si", 0.0, 0.6667, 0.116], ["Si", 0.0, 0.1667, 0.116], ["C", 0.1667, 0.6667, 0.1306], ["C", 0.3333, 0.0, 0.1306], ["C", 0.1667, 0.1667, 0.1306], ["C", 0.3333, 0.5, 0.1306], ["C", 0.5, 0.8333, 0.1306], ["C", 0.5, 0.3333, 0.1306], ["C", 0.6667, 0.6667, 0.1306], ["C", 0.8333, 0.0, 0.1306], ["C", 0.6667, 0.1667, 0.1306], ["C", 0.8333, 0.5, 0.1306], ["C", 0.0, 0.8333, 0.1306], ["C", 0.0, 0.3333, 0.1306], ["Si", 0.1667, 0.6667, 0.174], ["Si", 0.3333, 0.0, 0.174], ["Si", 0.1667, 0.1667, 0.174], ["Si", 0.3333, 0.5, 0.174], ["Si", 0.5, 0.8333, 0.174], ["Si", 0.5, 0.3333, 0.174], ["Si", 0.6667, 0.6667, 0.174], ["Si", 0.8333, 0.0, 0.174], ["Si", 0.6667, 0.1667, 0.174], ["Si", 0.8333, 0.5, 0.174], ["Si", 0.0, 0.8333, 0.174], ["Si", 0.0, 0.3333, 0.174], ["C", 1.0, 0.5, 0.1884], ["C", 0.1667, 0.8333, 0.1884], ["C", 0.0, 0.0, 0.1884], ["C", 0.1667, 0.3333, 0.1884], ["C", 0.3333, 0.6667, 0.1884], ["C", 0.3333, 0.1667, 0.1884], ["C", 0.5, 0.5, 0.1884], ["C", 0.6667, 0.8333, 0.1884], ["C", 0.5, 1.0, 0.1884], ["C", 0.6667, 0.3333, 0.1884], ["C", 0.8333, 0.6667, 0.1884], ["C", 0.8333, 0.1667, 0.1884], ["Si", 1.0, 0.5, 0.232], ["Si", 0.1667, 0.8333, 0.232], ["Si", 0.0, 0.0, 0.232], ["Si", 0.1667, 0.3333, 0.232], ["Si", 0.3333, 0.6667, 0.232], ["Si", 0.3333, 0.1667, 0.232], ["Si", 0.5, 0.5, 0.232], ["Si", 0.6667, 0.8333, 0.232], ["Si", 0.5, 1.0, 0.232], ["Si", 0.6667, 0.3333, 0.232], ["Si", 0.8333, 0.6667, 0.232], ["Si", 0.8333, 0.1667, 0.232], ["C", 0.1667, 0.6667, 0.2466], ["C", 0.3333, 0.0, 0.2466], ["C", 0.1667, 0.1667, 0.2466], ["C", 0.3333, 0.5, 0.2466], ["C", 0.5, 0.8333, 0.2466], ["C", 0.5, 0.3333, 0.2466], ["C", 0.6667, 0.6667, 0.2466], ["C", 0.8333, 0.0, 0.2466], ["C", 0.6667, 0.1667, 0.2466], ["C", 0.8333, 0.5, 0.2466], ["C", 0.0, 0.8333, 0.2466], ["C", 0.0, 0.3333, 0.2466], ["H", 0.1667, 0.6667, 0.2712], ["H", 0.3333, 0.0, 0.2712], ["H", 0.1667, 0.1667, 0.2712], ["H", 0.3333, 0.5, 0.2712], ["H", 0.5, 0.8333, 0.2712], ["H", 0.5, 0.3333, 0.2712], ["H", 0.6667, 0.6667, 0.2712], ["H", 0.8333, 0.0, 0.2712], ["H", 0.6667, 0.1667, 0.2712], ["H", 0.8333, 0.5, 0.2712], ["H", 0.0, 0.8333, 0.2712], ["H", 0.0, 0.3333, 0.2712], ["O", 0.518, 0.5051, 0.6697], ["Zr", 0.1214, 0.0205, 0.704], ["O", 0.3621, 0.4069, 0.7936], ["O", 0.201, 0.5558, 0.9035], ["O", 0.1507, 0.6484, 0.8479], ["O", 0.6128, 0.0996, 0.8139], ["O", 0.3271, 0.5182, 0.7221], ["Zr", 0.7559, 0.5352, 0.9329], ["O", 0.4807, 0.7159, 0.911], ["Zr", 0.7486, 0.8755, 0.7515], ["O", 0.8173, 0.1592, 0.67], ["O", 0.0277, 0.5194, 0.6704], ["O", 0.8182, 0.3556, 0.7842], ["O", 0.8318, 0.1509, 0.9598], ["Ga", 0.8793, 0.1528, 0.8794], ["Zr", 0.2227, 0.7798, 0.8067], ["O", 0.8422, 0.666, 0.67], ["Zr", 0.3012, 0.0174, 0.9294], ["O", 0.0687, 0.851, 0.7281], ["O", 0.0263, 0.7044, 0.7922], ["Zr", 0.3606, 0.2155, 0.8001], ["O", 0.5405, 0.949, 0.886], ["O", 0.844, 0.6763, 0.9643], ["Ga", 0.2049, 0.534, 0.6901], ["Zr", 0.3086, 0.2214, 0.8773], ["O", 0.5437, 0.7325, 0.7778], ["Zr", 0.1333, 0.6482, 0.9358], ["Zr", 0.9669, 0.4906, 0.8674], ["O", 0.9344, 0.5559, 0.91], ["O", 0.3883, 0.4034, 0.8992], ["O", 0.9726, 0.8621, 0.8464], ["Ga", 0.0058, 0.1728, 0.942], ["O", 0.009, 0.3602, 0.8395], ["O", 0.661, 0.8292, 0.9635], ["O", 0.6655, 0.208, 0.7293], ["O", 0.832, 0.5414, 0.7238], ["O", 0.3724, 0.5844, 0.8411], ["Zr", 0.1925, 0.4227, 0.8156], ["O", 0.7605, 0.0608, 0.7742], ["O", 0.55, 0.4158, 0.7238], ["O", 0.4954, 0.9893, 0.9587], ["O", 0.9918, 0.5016, 0.9648], ["O", 0.7402, 0.6681, 0.9027], ["Zr", 0.0202, 0.0397, 0.8143], ["O", 0.1732, 0.3399, 0.961], ["O", 0.3447, 0.681, 0.6678], ["O", 0.7942, 0.9792, 0.9037], ["O", 0.8703, 0.8683, 0.7883], ["O", 0.6775, 0.8438, 0.6679], ["O", 0.0358, 0.2498, 0.9034], ["Zr", 0.836, 0.212, 0.8096], ["Zr", 0.6106, 0.9187, 0.9303], ["O", 0.3636, 0.8791, 0.7711], ["O", 0.6725, 0.5376, 0.7901], ["Ga", 0.8276, 0.998, 0.6853], ["O", 0.3103, 0.1761, 0.6716], ["O", 0.6777, 0.342, 0.6688], ["Zr", 0.3611, 0.3593, 0.7043], ["O", 0.4526, 0.23, 0.8409], ["Zr", 0.0223, 0.6788, 0.7033], ["Zr", 0.3495, 0.7449, 0.8756], ["O", 0.6873, 0.7123, 0.8401], ["O", 0.3067, 0.6509, 0.9624], ["O", 0.1725, 0.8343, 0.9622], ["O", 0.5096, 0.0222, 0.6699], ["O", 0.0363, 0.2245, 0.7938], ["O", 0.1726, 0.0594, 0.9038], ["O", 0.56, 0.8938, 0.7338], ["Zr", 0.3729, 0.7075, 0.7472], ["O", 0.9179, 0.0146, 0.7216], ["O", 0.2588, 0.8244, 0.9065], ["O", 0.3364, 0.1588, 0.9628], ["O", 0.8685, 0.0499, 0.8437], ["O", 0.1814, 0.65, 0.7215], ["O", 0.5056, 0.214, 0.7724], ["Zr", 0.5273, 0.6017, 0.81], ["O", 0.241, 0.6032, 0.7878], ["O", 0.1875, 0.3597, 0.671], ["O", 0.2008, 0.229, 0.8385], ["Ga", 0.6855, 0.5766, 0.6986], ["O", 0.9951, 0.0144, 0.666], ["O", 0.3652, 0.9017, 0.8419], ["Zr", 0.5715, 0.0541, 0.7643], ["Zr", 0.8102, 0.8307, 0.875], ["O", 0.0074, 0.02, 0.9614], ["O", 0.4476, 0.1487, 0.8964], ["Zr", 0.5414, 0.1012, 0.8578], ["O", 0.5013, 0.5124, 0.9612], ["O", 0.8411, 0.5377, 0.846], ["O", 0.7693, 0.2385, 0.8674], ["O", 0.2391, 0.1882, 0.7304], ["O", 0.7007, 0.7193, 0.7238], ["O", 0.1948, 0.0181, 0.8006], ["Ga", 0.6569, 0.181, 0.6882], ["Zr", 0.6966, 0.4012, 0.7558], ["O", 0.146, 0.849, 0.6704], ["Zr", 0.354, 0.5126, 0.9309], ["Zr", 0.8586, 0.6825, 0.8139], ["O", 0.6697, 0.3609, 0.961]]}, "structure_after_r2scan": {"lattice_angstrom": [[9.228, 5.328, 0.0], [-9.228, 5.328, 0.0], [0.0, 0.0, 43.403]], "sites_fractional": [["Si", 0.0055, 0.5003, 0.6317], ["Si", 0.1646, 0.8331, 0.6328], ["Si", 0.0, 0.0006, 0.6286], ["Si", 0.171, 0.3336, 0.632], ["Si", 0.3375, 0.6687, 0.6313], ["Si", 0.3305, 0.164, 0.6326], ["Si", 0.5032, 0.4981, 0.6321], ["Si", 0.6662, 0.8315, 0.6313], ["Si", 0.4998, 0.9996, 0.6321], ["Si", 0.6692, 0.3336, 0.6309], ["Si", 0.8359, 0.6643, 0.6321], ["Si", 0.8328, 0.1647, 0.6305], ["C", 0.1686, 0.6686, 0.6173], ["C", 0.3319, 0.9986, 0.6182], ["C", 0.168, 0.1675, 0.6166], ["C", 0.3366, 0.4998, 0.6173], ["C", 0.5017, 0.8346, 0.617], ["C", 0.4996, 0.3302, 0.6176], ["C", 0.6686, 0.6648, 0.6178], ["C", 0.8327, 0.9996, 0.6161], ["C", 0.6676, 0.1665, 0.6168], ["C", 0.837, 0.4994, 0.6172], ["C", 0.9995, 0.8322, 0.617], ["C", 0.002, 0.3318, 0.618], ["Si", 0.167, 0.6675, 0.5738], ["Si", 0.3328, 0.9995, 0.574], ["Si", 0.1675, 0.1675, 0.5732], ["Si", 0.3341, 0.4998, 0.5737], ["Si", 0.5001, 0.8336, 0.5736], ["Si", 0.4994, 0.3323, 0.5738], ["Si", 0.6668, 0.666, 0.5738], ["Si", 0.8327, 0.9999, 0.5729], ["Si", 0.6667, 0.1665, 0.5734], ["Si", 0.8342, 0.5, 0.5736], ["Si", 0.9997, 0.8324, 0.5734], ["Si", 0.0004, 0.333, 0.5737], ["C", 0.1667, 0.5, 0.559], ["C", 0.3333, 0.8333, 0.559], ["C", 0.1667, 1.0, 0.559], ["C", 0.3333, 0.3333, 0.559], ["C", 0.5, 0.6667, 0.559], ["C", 0.5, 0.1667, 0.559], ["C", 0.6667, 0.5, 0.559], ["C", 0.8333, 0.8333, 0.559], ["C", 0.6667, 1.0, 0.559], ["C", 0.8333, 0.3333, 0.559], ["C", 0.0, 0.6667, 0.559], ["C", 0.0, 0.1667, 0.559], ["Si", 0.1667, 0.5, 0.5154], ["Si", 0.3333, 0.8333, 0.5154], ["Si", 0.1667, 1.0, 0.5154], ["Si", 0.3333, 0.3333, 0.5154], ["Si", 0.5, 0.6667, 0.5154], ["Si", 0.5, 0.1667, 0.5154], ["Si", 0.6667, 0.5, 0.5154], ["Si", 0.8333, 0.8333, 0.5154], ["Si", 0.6667, 1.0, 0.5154], ["Si", 0.8333, 0.3333, 0.5154], ["Si", 0.0, 0.6667, 0.5154], ["Si", 0.0, 0.1667, 0.5154], ["C", 0.1667, 0.6667, 0.5008], ["C", 0.3333, 0.0, 0.5008], ["C", 0.1667, 0.1667, 0.5008], ["C", 0.3333, 0.5, 0.5008], ["C", 0.5, 0.8333, 0.5008], ["C", 0.5, 0.3333, 0.5008], ["C", 0.6667, 0.6667, 0.5008], ["C", 0.8333, 0.0, 0.5008], ["C", 0.6667, 0.1667, 0.5008], ["C", 0.8333, 0.5, 0.5008], ["C", 0.0, 0.8333, 0.5008], ["C", 0.0, 0.3333, 0.5008], ["Si", 0.1667, 0.6667, 0.4573], ["Si", 0.3333, 0.0, 0.4573], ["Si", 0.1667, 0.1667, 0.4573], ["Si", 0.3333, 0.5, 0.4573], ["Si", 0.5, 0.8333, 0.4573], ["Si", 0.5, 0.3333, 0.4573], ["Si", 0.6667, 0.6667, 0.4573], ["Si", 0.8333, 0.0, 0.4573], ["Si", 0.6667, 0.1667, 0.4573], ["Si", 0.8333, 0.5, 0.4573], ["Si", 0.0, 0.8333, 0.4573], ["Si", 0.0, 0.3333, 0.4573], ["C", 1.0, 0.5, 0.443], ["C", 0.1667, 0.8333, 0.443], ["C", 0.0, 0.0, 0.443], ["C", 0.1667, 0.3333, 0.443], ["C", 0.3333, 0.6667, 0.443], ["C", 0.3333, 0.1667, 0.443], ["C", 0.5, 0.5, 0.443], ["C", 0.6667, 0.8333, 0.443], ["C", 0.5, 1.0, 0.443], ["C", 0.6667, 0.3333, 0.443], ["C", 0.8333, 0.6667, 0.443], ["C", 0.8333, 0.1667, 0.443], ["Si", 1.0, 0.5, 0.3993], ["Si", 0.1667, 0.8333, 0.3993], ["Si", 0.0, 0.0, 0.3993], ["Si", 0.1667, 0.3333, 0.3993], ["Si", 0.3333, 0.6667, 0.3993], ["Si", 0.3333, 0.1667, 0.3993], ["Si", 0.5, 0.5, 0.3993], ["Si", 0.6667, 0.8333, 0.3993], ["Si", 0.5, 1.0, 0.3993], ["Si", 0.6667, 0.3333, 0.3993], ["Si", 0.8333, 0.6667, 0.3993], ["Si", 0.8333, 0.1667, 0.3993], ["C", 0.1667, 0.6667, 0.3848], ["C", 0.3333, 0.0, 0.3848], ["C", 0.1667, 0.1667, 0.3848], ["C", 0.3333, 0.5, 0.3848], ["C", 0.5, 0.8333, 0.3848], ["C", 0.5, 0.3333, 0.3848], ["C", 0.6667, 0.6667, 0.3848], ["C", 0.8333, 0.0, 0.3848], ["C", 0.6667, 0.1667, 0.3848], ["C", 0.8333, 0.5, 0.3848], ["C", 0.0, 0.8333, 0.3848], ["C", 0.0, 0.3333, 0.3848], ["H", 0.1667, 0.6667, 0.3602], ["H", 0.3333, 0.0, 0.3602], ["H", 0.1667, 0.1667, 0.3602], ["H", 0.3333, 0.5, 0.3602], ["H", 0.5, 0.8333, 0.3602], ["H", 0.5, 0.3333, 0.3602], ["H", 0.6667, 0.6667, 0.3602], ["H", 0.8333, 0.0, 0.3602], ["H", 0.6667, 0.1667, 0.3602], ["H", 0.8333, 0.5, 0.3602], ["H", 0.0, 0.8333, 0.3602], ["H", 0.0, 0.3333, 0.3602], ["Si", 0.9928, 0.4984, 0.002], ["Si", 0.1661, 0.837, 0.0002], ["Si", 0.0004, 0.0053, 0.9981], ["Si", 0.1678, 0.3358, 0.9992], ["Si", 0.3289, 0.6654, 0.001], ["Si", 0.3337, 0.1671, 0.9995], ["Si", 0.5002, 0.5011, 0.0004], ["Si", 0.6642, 0.8299, 0.001], ["Si", 0.4986, 0.9979, 0.9981], ["Si", 0.6643, 0.3345, 0.9992], ["Si", 0.8342, 0.6692, 0.0015], ["Si", 0.8286, 0.1617, 0.998], ["C", 0.1631, 0.6673, 0.0147], ["C", 0.3343, 0.0006, 0.0139], ["C", 0.1674, 0.1692, 0.0138], ["C", 0.3322, 0.5005, 0.0144], ["C", 0.4971, 0.8322, 0.0143], ["C", 0.4987, 0.3335, 0.0141], ["C", 0.6663, 0.6659, 0.0151], ["C", 0.8318, 0.9992, 0.014], ["C", 0.665, 0.1663, 0.0126], ["C", 0.829, 0.4996, 0.0157], ["C", 0.0008, 0.8384, 0.0138], ["C", 0.9972, 0.3307, 0.0131], ["Si", 0.1662, 0.6672, 0.0582], ["Si", 0.3339, 0.0, 0.0576], ["Si", 0.1668, 0.1672, 0.0575], ["Si", 0.3329, 0.4996, 0.058], ["Si", 0.4993, 0.8333, 0.0578], ["Si", 0.4997, 0.3332, 0.0577], ["Si", 0.6665, 0.6663, 0.0583], ["Si", 0.8334, 0.0, 0.0576], ["Si", 0.6664, 0.1664, 0.0571], ["Si", 0.8319, 0.4995, 0.0585], ["Si", 0.0003, 0.8349, 0.0577], ["Si", 0.9991, 0.332, 0.0575], ["C", 0.1667, 0.5, 0.0724], ["C", 0.3333, 0.8333, 0.0724], ["C", 0.1667, 1.0, 0.0724], ["C", 0.3333, 0.3333, 0.0724], ["C", 0.5, 0.6667, 0.0724], ["C", 0.5, 0.1667, 0.0724], ["C", 0.6667, 0.5, 0.0724], ["C", 0.8333, 0.8333, 0.0724], ["C", 0.6667, 1.0, 0.0724], ["C", 0.8333, 0.3333, 0.0724], ["C", 0.0, 0.6667, 0.0724], ["C", 0.0, 0.1667, 0.0724], ["Si", 0.1667, 0.5, 0.116], ["Si", 0.3333, 0.8333, 0.116], ["Si", 0.1667, 1.0, 0.116], ["Si", 0.3333, 0.3333, 0.116], ["Si", 0.5, 0.6667, 0.116], ["Si", 0.5, 0.1667, 0.116], ["Si", 0.6667, 0.5, 0.116], ["Si", 0.8333, 0.8333, 0.116], ["Si", 0.6667, 1.0, 0.116], ["Si", 0.8333, 0.3333, 0.116], ["Si", 0.0, 0.6667, 0.116], ["Si", 0.0, 0.1667, 0.116], ["C", 0.1667, 0.6667, 0.1306], ["C", 0.3333, 0.0, 0.1306], ["C", 0.1667, 0.1667, 0.1306], ["C", 0.3333, 0.5, 0.1306], ["C", 0.5, 0.8333, 0.1306], ["C", 0.5, 0.3333, 0.1306], ["C", 0.6667, 0.6667, 0.1306], ["C", 0.8333, 0.0, 0.1306], ["C", 0.6667, 0.1667, 0.1306], ["C", 0.8333, 0.5, 0.1306], ["C", 0.0, 0.8333, 0.1306], ["C", 0.0, 0.3333, 0.1306], ["Si", 0.1667, 0.6667, 0.174], ["Si", 0.3333, 0.0, 0.174], ["Si", 0.1667, 0.1667, 0.174], ["Si", 0.3333, 0.5, 0.174], ["Si", 0.5, 0.8333, 0.174], ["Si", 0.5, 0.3333, 0.174], ["Si", 0.6667, 0.6667, 0.174], ["Si", 0.8333, 0.0, 0.174], ["Si", 0.6667, 0.1667, 0.174], ["Si", 0.8333, 0.5, 0.174], ["Si", 0.0, 0.8333, 0.174], ["Si", 0.0, 0.3333, 0.174], ["C", 1.0, 0.5, 0.1884], ["C", 0.1667, 0.8333, 0.1884], ["C", 0.0, 0.0, 0.1884], ["C", 0.1667, 0.3333, 0.1884], ["C", 0.3333, 0.6667, 0.1884], ["C", 0.3333, 0.1667, 0.1884], ["C", 0.5, 0.5, 0.1884], ["C", 0.6667, 0.8333, 0.1884], ["C", 0.5, 1.0, 0.1884], ["C", 0.6667, 0.3333, 0.1884], ["C", 0.8333, 0.6667, 0.1884], ["C", 0.8333, 0.1667, 0.1884], ["Si", 1.0, 0.5, 0.232], ["Si", 0.1667, 0.8333, 0.232], ["Si", 0.0, 0.0, 0.232], ["Si", 0.1667, 0.3333, 0.232], ["Si", 0.3333, 0.6667, 0.232], ["Si", 0.3333, 0.1667, 0.232], ["Si", 0.5, 0.5, 0.232], ["Si", 0.6667, 0.8333, 0.232], ["Si", 0.5, 1.0, 0.232], ["Si", 0.6667, 0.3333, 0.232], ["Si", 0.8333, 0.6667, 0.232], ["Si", 0.8333, 0.1667, 0.232], ["C", 0.1667, 0.6667, 0.2466], ["C", 0.3333, 0.0, 0.2466], ["C", 0.1667, 0.1667, 0.2466], ["C", 0.3333, 0.5, 0.2466], ["C", 0.5, 0.8333, 0.2466], ["C", 0.5, 0.3333, 0.2466], ["C", 0.6667, 0.6667, 0.2466], ["C", 0.8333, 0.0, 0.2466], ["C", 0.6667, 0.1667, 0.2466], ["C", 0.8333, 0.5, 0.2466], ["C", 0.0, 0.8333, 0.2466], ["C", 0.0, 0.3333, 0.2466], ["H", 0.1667, 0.6667, 0.2712], ["H", 0.3333, 0.0, 0.2712], ["H", 0.1667, 0.1667, 0.2712], ["H", 0.3333, 0.5, 0.2712], ["H", 0.5, 0.8333, 0.2712], ["H", 0.5, 0.3333, 0.2712], ["H", 0.6667, 0.6667, 0.2712], ["H", 0.8333, 0.0, 0.2712], ["H", 0.6667, 0.1667, 0.2712], ["H", 0.8333, 0.5, 0.2712], ["H", 0.0, 0.8333, 0.2712], ["H", 0.0, 0.3333, 0.2712], ["O", 0.5137, 0.4856, 0.6701], ["Zr", 0.1119, 0.9877, 0.703], ["O", 0.3483, 0.3395, 0.7842], ["O", 0.2082, 0.5589, 0.9055], ["O", 0.1795, 0.6238, 0.8493], ["O", 0.6013, 0.0626, 0.8122], ["O", 0.3216, 0.4838, 0.7217], ["Zr", 0.7808, 0.5185, 0.9343], ["O", 0.4906, 0.7206, 0.9098], ["Zr", 0.7407, 0.8189, 0.7519], ["O", 0.8188, 0.1506, 0.6699], ["O", 0.028, 0.5056, 0.6697], ["O", 0.8159, 0.3027, 0.782], ["O", 0.826, 0.1437, 0.9594], ["Ga", 0.8689, 0.1113, 0.8773], ["Zr", 0.2209, 0.7505, 0.8078], ["O", 0.8437, 0.6503, 0.6702], ["Zr", 0.2828, 0.0302, 0.9262], ["O", 0.0609, 0.8216, 0.7286], ["O", 0.0203, 0.6494, 0.7951], ["Zr", 0.3451, 0.1533, 0.7949], ["O", 0.5368, 0.9599, 0.8902], ["O", 0.8413, 0.6716, 0.9638], ["Ga", 0.2067, 0.5139, 0.6898], ["Zr", 0.3237, 0.2404, 0.8706], ["O", 0.5355, 0.6642, 0.7776], ["Zr", 0.1379, 0.6529, 0.9379], ["Zr", 0.0089, 0.4565, 0.8714], ["O", 0.9556, 0.5488, 0.909], ["O", 0.3766, 0.3965, 0.9007], ["O", 0.9497, 0.8057, 0.8488], ["Ga", 0.0061, 0.181, 0.941], ["O", 0.0169, 0.3226, 0.8375], ["O", 0.6544, 0.8211, 0.9637], ["O", 0.6727, 0.1673, 0.728], ["O", 0.8332, 0.4988, 0.7225], ["O", 0.3548, 0.4412, 0.8394], ["Zr", 0.1816, 0.3531, 0.8095], ["O", 0.7447, 0.9993, 0.7771], ["O", 0.547, 0.3685, 0.7221], ["O", 0.5022, 0.9876, 0.9599], ["O", 0.9789, 0.5039, 0.9645], ["O", 0.7302, 0.6233, 0.9029], ["Zr", 0.0042, 0.9752, 0.8145], ["O", 0.1697, 0.3427, 0.9602], ["O", 0.3413, 0.668, 0.6683], ["O", 0.7924, 0.9505, 0.9032], ["O", 0.861, 0.8062, 0.7885], ["O", 0.6759, 0.837, 0.6685], ["O", 0.9979, 0.2553, 0.9024], ["Zr", 0.8265, 0.1643, 0.8104], ["Zr", 0.6233, 0.9302, 0.9318], ["O", 0.3631, 0.836, 0.7725], ["O", 0.6754, 0.476, 0.7911], ["Ga", 0.8264, 0.9881, 0.6863], ["O", 0.3078, 0.1599, 0.6706], ["O", 0.6775, 0.335, 0.669], ["Zr", 0.3595, 0.3279, 0.704], ["O", 0.46, 0.222, 0.8347], ["Zr", 0.0218, 0.6517, 0.7038], ["Zr", 0.35, 0.7584, 0.8803], ["O", 0.6669, 0.6448, 0.8398], ["O", 0.308, 0.6514, 0.9629], ["O", 0.1715, 0.8396, 0.9618], ["O", 0.5065, 0.0139, 0.6694], ["O", 0.0153, 0.1577, 0.7924], ["O", 0.1718, 0.0881, 0.8999], ["O", 0.5548, 0.8407, 0.7353], ["Zr", 0.3667, 0.6588, 0.75], ["O", 0.9045, 0.974, 0.7222], ["O", 0.2461, 0.8279, 0.9069], ["O", 0.3357, 0.1591, 0.962], ["O", 0.8577, 0.9987, 0.8434], ["O", 0.1761, 0.6166, 0.7225], ["O", 0.5001, 0.1651, 0.7688], ["Zr", 0.5188, 0.5204, 0.8074], ["O", 0.2445, 0.5585, 0.7899], ["O", 0.1848, 0.3431, 0.6705], ["O", 0.1864, 0.1627, 0.833], ["Ga", 0.6845, 0.5289, 0.6966], ["O", 0.9939, 0.0077, 0.6665], ["O", 0.366, 0.8883, 0.8428], ["Zr", 0.5714, 0.0087, 0.7631], ["Zr", 0.7807, 0.7795, 0.8743], ["O", 0.0107, 0.0272, 0.9604], ["O", 0.4359, 0.1483, 0.8926], ["Zr", 0.5398, 0.0919, 0.8552], ["O", 0.4973, 0.507, 0.9628], ["O", 0.8679, 0.4917, 0.8495], ["O", 0.7627, 0.1918, 0.8608], ["O", 0.235, 0.1519, 0.7297], ["O", 0.7011, 0.6669, 0.7241], ["O", 0.1844, 0.9483, 0.8011], ["Ga", 0.6585, 0.1692, 0.6868], ["Zr", 0.6979, 0.3543, 0.7542], ["O", 0.1438, 0.834, 0.6709], ["Zr", 0.3682, 0.5198, 0.9315], ["Zr", 0.8523, 0.6181, 0.8184], ["O", 0.668, 0.3478, 0.9615]]}, "definitions": "The barrier for holes is the channel's valence edge less the insulator's, and that for electrons is the insulator's conduction edge less the channel's. By our own rule, the glass's valence edge passes over one filled level for every 20 anions, which in oxides usually puts it 0.2 to 0.7 eV under the highest, and with nitrogen can put it further. Its conduction edge passes over up to as many empty levels that are spread over fewer than ten atoms.", "run_times": ["r²SCAN and HSE06 on the channel's crystal (8 atoms): 8 s on 16 vCPUs (Intel Xeon).", "melt, quench and vibrations of the glass with PET-MAD, 6 runs (116 atoms): 1,118 to 2,377 s each on 4 vCPUs (AMD EPYC, Intel Xeon).", "r²SCAN relaxation of the glass in the DFT code, 6 runs (116 atoms): 289 to 874 s each on 16 vCPUs (AMD EPYC, Intel Xeon).", "levels of the glass in the DFT code, once with HSE06 and twice with dielectric-dependent PBE0, 6 runs (116 atoms): 383 to 644 s each on 16 vCPUs (AMD EPYC, Intel Xeon).", "melt and quench of the insulator on the channel with PET-MAD, 10 runs (267 atoms): 562 to 1,664 s each on 16 vCPUs (AMD EPYC, Intel Xeon).", "r²SCAN relaxation of the stack in the DFT code, 10 runs (363 atoms): 187 to 596 s each on 16 vCPUs (AMD EPYC, Intel Xeon)."]}